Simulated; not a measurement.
{"formula": "LiGaRh4O8", "space_group": "F-43m", "property": "lattice thermal conductivity", "of": {"temperature_K": 300}, "method": {"name": "the phonons' Boltzmann equation with three-phonon, four-phonon and isotope scattering, and wave-like tunnelling between branches, on forces from r²SCAN", "program": "The DFT code, phono3py 4.13 and FourPhonon 1.3, with our own scripts for the force constants", "known_error": "In our test of r²SCAN near 300 K on 44 crystals that are bonded in three dimensions, it lay typically 13% above single crystals' measured values and 50% above polycrystals', and one in ten was off by a factor of 2."}, "notes": ["The conductivity is a mean over directions, for the perfect lattice as it is at 0 K, whether or not that survives to this temperature.", "The force constants were fitted to the forces in 56 randomly displaced supercells, with Born charges found by perturbation theory with r²SCAN.", "The strongest bonds set the cubic forces' share, which says little of a loosely held atom.", "The carriers' medians are weighted by the heat that each mode carries, and that of the free path needn't be the product of the other two. These medians follow whichever modes still carry the heat, so more scattering can raise them.", "Branches are counted from the lowest at each wavevector.", "The phonons' mesh has 729 wavevectors, and a listed mode's share of the heat is that of all its equivalent wavevectors together. The modes nearest Γ also stand for the longer waves that the mesh misses, so their shares, and those of the lowest frequencies, depend on the mesh.", "The grains' walls are taken to scatter every phonon.", "The crystal is taken as perfectly ordered, and any mixing of its elements on one kind of site, as in a solid solution, would usually lower the conductivity, and greatly if their masses differ widely.", "An element's sites are numbered in the order in which the structure lists them.", "Wavevectors q are in the reciprocal axes of the conventional cell.", "The remaining notes are on the crystal's structure and ground state.", "In our tests on compounds of Rh, Ir, Pd, Pt or Au with oxygen or a halogen, the gap in r²SCAN was typically 30 to 50% narrower than HSE06's, which may itself be too wide."], "values": {"conductivity_W_per_m_K": 56, "isotopically_pure_conductivity_W_per_m_K": 57, "conductivity_in_100_nm_grains_W_per_m_K": 18, "frequency_below_which_heat_is_carried_in_100_nm_grains_cm-1": {"50%": 106, "90%": 232}, "percent_of_heat_by_the_lowest_three_branches_in_100_nm_grains": 71, "lattice_thermal_diffusivity_mm2_per_s": 20, "isochoric_heat_capacity_MJ_per_m3_K": 2.79, "heat_carriers": {"median_free_path_nm": 220, "median_speed_km_per_s": 3.2, "median_lifetime_ps": 58, "percent_of_heat_capacity_that_carries_half_the_heat": 1.3}, "frequency_below_which_heat_is_carried_cm-1": {"50%": 75, "90%": 149}, "percent_of_heat_by_frequency_cm-1": {"0 to 40": 23, "40 to 60": 16, "60 to 80": 12, "80 to 100": 18, "100 to 120": 13, "120 to 140": 5, "140 to 160": 2, "160 to 180": 3, "180 to 200": 2, "over 200": 5}, "percent_of_heat_by_branch": {"1": 34, "2": 35, "3": 20, "4": 2, "5": 2, "6": 2, "7 to 42": 6}, "modes_that_carry_the_most_heat": [{"branch": 2, "at": "q = (1/9, 1/9, 1/9)", "equivalent_wavevectors": 8, "frequency_cm-1": 23, "speed_km_per_s": 3.1, "lifetime_ps": 670, "percent_of_heat": 6.1}, {"branch": 1, "at": "q = (1/9, 1/9, 1/9)", "equivalent_wavevectors": 8, "frequency_cm-1": 23, "speed_km_per_s": 3.1, "lifetime_ps": 670, "percent_of_heat": 6.1}, {"branch": 3, "at": "q = (1/9, 1/9, 1/9)", "equivalent_wavevectors": 8, "frequency_cm-1": 47, "speed_km_per_s": 6.1, "lifetime_ps": 110, "percent_of_heat": 3.8}, {"branch": 3, "at": "q = (1/3, 1/9, 1/9)", "equivalent_wavevectors": 24, "frequency_cm-1": 88, "speed_km_per_s": 5.8, "lifetime_ps": 50, "percent_of_heat": 3.3}, {"branch": 2, "at": "q = (2/9, 0, 0)", "equivalent_wavevectors": 6, "frequency_cm-1": 27, "speed_km_per_s": 3.2, "lifetime_ps": 470, "percent_of_heat": 3.2}, {"branch": 1, "at": "q = (2/9, 0, 0)", "equivalent_wavevectors": 6, "frequency_cm-1": 27, "speed_km_per_s": 3.2, "lifetime_ps": 470, "percent_of_heat": 3.2}, {"branch": 2, "at": "q = (1/3, 1/9, 1/9)", "equivalent_wavevectors": 24, "frequency_cm-1": 46, "speed_km_per_s": 3.4, "lifetime_ps": 120, "percent_of_heat": 2.9}, {"branch": 2, "at": "q = (2/9, 2/9, 0)", "equivalent_wavevectors": 12, "frequency_cm-1": 39, "speed_km_per_s": 3.4, "lifetime_ps": 220, "percent_of_heat": 2.7}], "heat_capacity_weighted_anharmonic_linewidth_percent_of_frequency": 0.84, "cubic_forces_at_classical_thermal_displacements_percent_of_harmonic": 15, "four_phonon_percent_of_heat_carrying_phonons_scattering": 3, "tunnelling_percent_of_conductivity": 0}, "structure": {"cell": {"a": 8.472}, "sites": [["Li", "4a", 0, 0, 0], ["Ga", "4c", 0.25, 0.25, 0.25], ["Rh", "16e", 0.6269, 0.6269, 0.6269], ["O", "16e", 0.3792, 0.3792, 0.3792], ["O", "16e", 0.8637, 0.8637, 0.8637]], "relaxed_in": "r²SCAN", "starting_structure": "a calculated one from the Materials Cloud three-dimensional crystals database, as copied in the data set Massive Atomic Diversity"}, "ground_state": {"method": "r²SCAN", "program": "dft", "energy_above_hull_meV_per_atom": 11, "magnetic_order": "none"}, "notes_on_the_results": {"notes": ["The conductivity would be 3% higher without four-phonon scattering, and unchanged in the relaxation-time approximation.", "Our own correction for the longest sound waves, which phono3py's mesh samples poorly, gives 13% of the conductivity.", "By the fitted force constants, the lowest optical mode at Γ is 177 cm⁻¹, with 88% of its kinetic energy on Rh and 12% on O; and the lowest mode of the waves that double the cell, at L, is 96 cm⁻¹, moving the atoms mostly across the wavevector, with 71% of its kinetic energy on Rh and 21% on O (11% on O2). A mode can be low because its atoms are heavy, so these shares needn't show which atom is held most loosely.", "A separate calculation of its harmonic spectrum, by frozen waves, found no imaginary mode at its own wavevectors."]}, "run_times": {"this_property": ["Drawing of randomly displaced supercells: 1 s on 4 vCPUs (AMD EPYC).", "r²SCAN single point, 52 runs: from 7 s (70 atoms, 2×2×2 k-mesh) to 27 s (70 atoms, 3×3×3 k-mesh) on 16 vCPUs (AMD EPYC), summing to 11 min.", "r²SCAN single point, 8 runs (42 atoms, 12 k-points): 22 to 26 s each on 4 vCPUs (AMD EPYC), summing to 3.1 min.", "r²SCAN DFPT permittivity and Born charges with their ground state (14 atoms, 6×6×6 k-mesh, further k-points of its own for the field's response): 20 s on 16 vCPUs (AMD EPYC).", "phono3py and FourPhonon, phonon Boltzmann transport with three-phonon scattering and randomly sampled four-phonon processes, after a fit of force constants to given forces (14 atoms, 729 three-phonon q-points): 1.7 min on 16 vCPUs (AMD EPYC).", "Together these used 3.6 vCPU-hours."]}}